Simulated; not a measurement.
{"formula": "FeP2", "space_group": "Pnnm", "property": "dielectric response", "method": {"name": "r²SCAN perturbation theory, at 0 K", "program": "dft", "known_error": "In our tests against measurements, in r²SCAN, electronic permittivities over 5, in transition metals' compounds, were typically 16% too high (12 crystals), and static ones from 20 to 40 were 16% off (20, mostly measured at room temperature)."}, "notes": ["In our tests on crystals that have gaps under 1.5 eV and no Pb or Bi, the electronic permittivity was up to 40% off.", "The indices and the reflectance, at normal incidence, hold well below the gap and above the vibrations, and the polarisability is by Clausius and Mossotti's relation. A single permittivity is a mean over directions, and the single index and the reflectance follow from the mean electronic permittivity. The principal indices are listed lowest first, and the birefringence is their spread.", "Tensors have x along a and y in the plane of a and b, and a Born tensor is that of the atom at its site's listed position, with a row for each direction of the field.", "The listed frequencies are harmonic, at Γ and transverse, with each degenerate set given once. Stability away from Γ wasn't calculated."], "caution": "Some of these results are doubtful; see the notes after them.", "values": {"static_permittivity": 30.4, "electronic_permittivity": 18.4, "ionic_permittivity": 12.1, "refractive_index": 4.28, "principal_refractive_indices": [4.095, 4.289, 4.461], "birefringence": 0.366, "reflectance_below_the_gap": 0.386, "electronic_polarisability_Å3_per_formula_unit": 7.68, "static_permittivity_tensor": [[27.0, 0, 0], [0, 27.4, 0], [0, 0, 36.9]], "electronic_permittivity_tensor": [[18.4, 0, 0], [0, 19.9, 0], [0, 0, 16.8]], "born_charges_e": [{"site": "Fe", "mean": -5.75, "tensor": [[-5.6, 0.16, 0], [0.95, -4.88, 0], [0, 0, -6.78]]}, {"site": "P", "mean": 2.88, "tensor": [[2.8, 0.3, 0], [0.14, 2.44, 0], [0, 0, 3.39]]}], "infrared_active_frequencies_cm-1": [261, 302, 319, 327, 330, 420, 432], "permittivity_that_each_adds": [0.11, 0.13, 6.7, 1.19, 0.44, 2.31, 1.2], "other_optical_frequencies_cm-1": [223, 269, 275, 277, 412, 444, 488, 497], "highest_polar_longitudinal_frequency_cm-1": 498}, "structure": {"cell": {"a": 4.928, "b": 5.633, "c": 2.718}, "sites": [["Fe", "2a", 0, 0, 0], ["P", "4g", 0.1713, 0.3692, 0]], "relaxed_in": "r²SCAN", "starting_structure": "a calculated one from the Materials Project"}, "ground_state": {"method": "r²SCAN", "program": "dft", "energy_above_hull_meV_per_atom": 0, "magnetic_order": "none"}, "notes_on_the_results": {"notes": ["The k-mesh may be coarse for the vibrations. It wasn't refined further, since a small error in their forces would change the static permittivity by under 4%.", "The least direct gap is only 0.90 eV in r²SCAN, whose gaps are usually too narrow, so the electronic permittivity and the figures that follow from it may be too large. In our tests r²SCAN's ε∞ was 7% above measurement in GaAs, but 29% in Cu₂O, whose band edge has d states.", "Of the 12.1 that the ions add to the mean permittivity, 6.70 comes from the vibration at 319 cm⁻¹ (kinetic energy 53% Fe and 47% P), 2.31 from that at 420 cm⁻¹ (57% P and 43% Fe) and 1.20 from that at 432 cm⁻¹ (50% P and 50% Fe). The lowest vibration that adds 0.1 or more is at 261 cm⁻¹ (55% P and 45% Fe), and adds 0.11. The polar vibrations' mean frequency, weighted by what each adds and taken over inverse squares, is 341 cm⁻¹.", "The lowest optical vibration's kinetic energy is 86% P and 14% Fe, and the highest one's 100% P.", "The structure's symmetry forbids piezoelectricity.", "The remaining notes are on the crystal's structure and ground state.", "At its size, the gap in r²SCAN is typically 20 to 40% too narrow, by our tests, and can be under half the real one."]}, "run_times": {"this_property": ["r²SCAN DFPT Γ-point phonons, permittivity and Born charges with their ground state (6 atoms, 320 k-points, further k-points of its own for the field's response): 24 s on 16 vCPUs (AMD EPYC)."]}}